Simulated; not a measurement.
{"material": "amorphous Y₂O₃ on Si", "family": "amorphous oxides melted in DFT on cubic channels", "design": {"channel": "Si", "host": "Y", "guest": null, "share": 0.4, "nitrogen": 0}, "what": "one periodic stack of partly crystallised Y₂O₃ and Si(001), with two interfaces", "formula": "Y44O82Si88", "method": "A stack is periodic, with two abrupt interfaces on Si(001), and has no native oxide, interlayer, hydrogen or fixed charge. The insulator has just enough extra anions to take the electrons of the faces' cut bonds. The insulator was first melted and quenched between the faces by the learned potential PET-MAD. It was melted again by Langevin dynamics in r²SCAN (420 eV, Γ point, steps of 3 fs, every mass set to 25 u), for 3.6 ps at 4500 K, and cooled over 8.1 ps. The channel was held as the potential had left it, and its outer three planes were freed below 1100 K. Then r²SCAN relaxed it for up to about eight steps at one k-point, with the channel's inner planes held, and lined up the two sides by the potentials at their atoms. The insulator's edges are medians over 6 cells of the glass alone, which PET-MAD quenched and r²SCAN relaxed. They are from PBE0 with 1/ε∞ of exact exchange, in one snapshot of PET-MAD's zero-point and 300 K vibrations. The channel's edges are HSE06's at r²SCAN's lattice, with the valence edge raised as spin–orbit coupling raises r²SCAN's. The code is our DFT code, but for the channel's lattice and spin–orbit shift and the glass's ε∞, which are VASP's.", "check_against_measurements": {"summary": "This method failed its check, on eight pairs whose measured values were already known, all by internal photoemission in one group. The insulator's conduction edge over the channel's valence edge was 0.46 eV off about its mean miss (root mean square), where 0.35 was asked. The same stacks gave about 0.6 without the DFT melt, and one value for every pair would give 0.22. The edge lay 0.4 eV too low on silicon, on average, with ZrO₂'s 0.9 eV too low, and 0.4 eV too high on Ge and GaAs. Barriers for holes weren't scored. The channel's gap, which the barrier for electrons subtracts, is unchecked, as are the density, the permittivity and the bonds.", "properties": {}}, "caveats": ["The channel's faces keep much of the shape that the potential gave them. In trials, about three quarters of silicon's bonds to the insulator outlasted the DFT melt, and a third of Ge's and GaAs's. A silica-rich glass may melt only in part, as half or more of a silica layer's bonds outlasted it too.", "A stack has a gap if r²SCAN gives it over 0.3 eV at its one k-point. The others are averaged in, and the mean is unsound if they are the majority.", "By our own rule, a cell is partly crystallised if its cations' strongest Bragg peak is over half a perfect crystal's. Glassy ones have 0.15 to 0.4 of it, and some lie between.", "The hybrid's gaps of these glasses can miss those of real films by about 2 eV either way. Silica's is 9.9 eV against a measured 8.9 (Afanas'ev and Stesmans, 2000)."], "caution": "Some of these results are doubtful; see the notes after them.", "against_photoemission": "In this design's mean, the insulator's conduction edge over the channel's valence edge is 0.25 eV below the median of 2 series of measurements (whose values span 0.4 eV), and the barrier for holes is within 0.1 eV of the median of 2 series of measurements (whose values span 0.8 eV). Without the DFT melt, the insulator's conduction edge over the channel's valence edge is 0.16 eV below the median of 2 series of measurements (whose values span 0.4 eV), and the barrier for holes is 0.18 eV below the median of 2 series of measurements (whose values span 0.8 eV).", "this_stack": {"electron_barrier_ev": 1.197, "hole_barrier_ev": 3.148, "r2scan_gap_at_one_k_point_ev": 1.242}, "mean_of_all_stacks": {"electron_barrier_ev": 1.547, "hole_barrier_ev": 2.798, "percent_with_a_gap": 100.0}, "partly_crystallised": true, "strongest_bragg_peak_of_the_cations": 0.603, "mean_atom_of_the_channel_faces": {"bonds_to_insulator_anions": 2.0, "bonds_to_insulator_cations": 0.0, "bonds_along_the_face": 0.0, "share_with_under_four_bonds": 0.0}, "largest_force_left_ev_angstrom": 0.325, "without_the_dft_melt": {"electron_barrier_ev": 1.867, "hole_barrier_ev": 2.479}, "share_of_face_bonds_that_outlasted_the_dft_melt": 0.56, "share_of_insulator_bonds_that_outlasted_it": 0.18, "oxygen_oxygen_bonds": 0, "structure_from_learned_potential": {"lattice_angstrom": [[10.88, 0.0, 0.0], [0.0, 10.88, 0.0], [0.0, 0.0, 31.468]], "sites_fractional": [["Si", 0.9728, 0.9828, 0.4316], ["Si", 0.2796, 0.2639, 0.4411], ["Si", 0.975, 0.4859, 0.4365], ["Si", 0.2572, 0.786, 0.434], ["Si", 0.4849, 0.9738, 0.4368], ["Si", 0.7612, 0.2775, 0.4373], ["Si", 0.469, 0.4911, 0.4395], ["Si", 0.7713, 0.7565, 0.4233], ["Si", 0.1247, 0.369, 0.3971], ["Si", 0.3821, 0.1258, 0.3935], ["Si", 0.1234, 0.8874, 0.388], ["Si", 0.3626, 0.6286, 0.3936], ["Si", 0.618, 0.3844, 0.394], ["Si", 0.8663, 0.1323, 0.3922], ["Si", 0.6198, 0.8718, 0.3894], ["Si", 0.8831, 0.6167, 0.3843], ["Si", 0.0016, 0.2496, 0.3487], ["Si", 0.2542, 0.0082, 0.3465], ["Si", 0.0058, 0.7519, 0.3448], ["Si", 0.2439, 0.4977, 0.3492], ["Si", 0.5031, 0.2517, 0.3482], ["Si", 0.7466, 0.0021, 0.3471], ["Si", 0.4946, 0.7444, 0.3472], ["Si", 0.7451, 0.4971, 0.3458], ["Si", 0.125, 0.125, 0.3025], ["Si", 0.375, 0.375, 0.3025], ["Si", 0.125, 0.625, 0.3025], ["Si", 0.375, 0.875, 0.3025], ["Si", 0.625, 0.125, 0.3025], ["Si", 0.875, 0.375, 0.3025], ["Si", 0.625, 0.625, 0.3025], ["Si", 0.875, 0.875, 0.3025], ["Si", 0.0, 0.0, 0.2593], ["Si", 0.25, 0.25, 0.2593], ["Si", 0.0, 0.5, 0.2593], ["Si", 0.25, 0.75, 0.2593], ["Si", 0.5, 0.0, 0.2593], ["Si", 0.75, 0.25, 0.2593], ["Si", 0.5, 0.5, 0.2593], ["Si", 0.75, 0.75, 0.2593], ["Si", 0.125, 0.375, 0.2161], ["Si", 0.375, 0.125, 0.2161], ["Si", 0.125, 0.875, 0.2161], ["Si", 0.375, 0.625, 0.2161], ["Si", 0.625, 0.375, 0.2161], ["Si", 0.875, 0.125, 0.2161], ["Si", 0.625, 0.875, 0.2161], ["Si", 0.875, 0.625, 0.2161], ["Si", 0.0, 0.25, 0.1729], ["Si", 0.25, 0.0, 0.1729], ["Si", 0.0, 0.75, 0.1729], ["Si", 0.25, 0.5, 0.1729], ["Si", 0.5, 0.25, 0.1729], ["Si", 0.75, 0.0, 0.1729], ["Si", 0.5, 0.75, 0.1729], ["Si", 0.75, 0.5, 0.1729], ["Si", 0.125, 0.125, 0.1296], ["Si", 0.375, 0.375, 0.1296], ["Si", 0.125, 0.625, 0.1296], ["Si", 0.375, 0.875, 0.1296], ["Si", 0.625, 0.125, 0.1296], ["Si", 0.875, 0.375, 0.1296], ["Si", 0.625, 0.625, 0.1296], ["Si", 0.875, 0.875, 0.1296], ["Si", 0.9992, 0.0004, 0.0845], ["Si", 0.2501, 0.2501, 0.0852], ["Si", 0.9975, 0.505, 0.0883], ["Si", 0.2457, 0.7536, 0.0858], ["Si", 0.4984, 0.9996, 0.0862], ["Si", 0.7495, 0.2487, 0.0876], ["Si", 0.4982, 0.5007, 0.0857], ["Si", 0.7484, 0.7517, 0.0856], ["Si", 0.124, 0.3852, 0.0461], ["Si", 0.3706, 0.1182, 0.0416], ["Si", 0.1196, 0.8732, 0.0391], ["Si", 0.3721, 0.6286, 0.0432], ["Si", 0.6209, 0.3667, 0.0444], ["Si", 0.8733, 0.1304, 0.0423], ["Si", 0.6202, 0.8729, 0.0417], ["Si", 0.8755, 0.6273, 0.0433], ["Si", 0.981, 0.2882, 0.0037], ["Si", 0.2645, 0.9788, 0.996], ["Si", 0.0149, 0.7243, 0.995], ["Si", 0.2292, 0.5223, 0.0011], ["Si", 0.5192, 0.2181, 0.0003], ["Si", 0.7306, 0.0156, 0.0006], ["Si", 0.472, 0.769, 0.9976], ["Si", 0.7641, 0.4803, 0.0054], ["O", 0.2087, 0.0309, 0.9526], ["O", 0.7933, 0.8433, 0.534], ["Y", 0.2081, 0.4735, 0.8911], ["O", 0.2699, 0.9544, 0.5563], ["Y", 0.5026, 0.4739, 0.9392], ["O", 0.7681, 0.3368, 0.6097], ["O", 0.2647, 0.5597, 0.552], ["Y", 0.9896, 0.1279, 0.7399], ["O", 0.7373, 0.7682, 0.7707], ["O", 0.1156, 0.1532, 0.5887], ["Y", 0.3252, 0.5673, 0.6561], ["O", 0.4842, 0.6921, 0.8109], ["O", 0.0644, 0.0635, 0.8818], ["Y", 0.6438, 0.207, 0.7958], ["Y", 0.7283, 0.0325, 0.5278], ["Y", 0.8191, 0.4251, 0.903], ["O", 0.6013, 0.863, 0.6823], ["O", 0.7381, 0.1032, 0.8474], ["O", 0.0405, 0.4753, 0.6213], ["Y", 0.4321, 0.4471, 0.5447], ["O", 0.0038, 0.0126, 0.481], ["Y", 0.111, 0.9283, 0.8269], ["O", 0.6988, 0.534, 0.9625], ["O", 0.6073, 0.378, 0.89], ["O", 0.6261, 0.1168, 0.9827], ["O", 0.7953, 0.6272, 0.889], ["O", 0.0283, 0.2984, 0.7889], ["Y", 0.7753, 0.2809, 0.6858], ["O", 0.8769, 0.8627, 0.4393], ["O", 0.4401, 0.2523, 0.5626], ["O", 0.8663, 0.3844, 0.4538], ["O", 0.1652, 0.6349, 0.8483], ["O", 0.8338, 0.4622, 0.7051], ["O", 0.2455, 0.1934, 0.4858], ["Y", 0.5152, 0.8383, 0.6131], ["O", 0.9742, 0.2224, 0.6741], ["O", 0.8182, 0.3594, 0.8379], ["O", 0.1855, 0.1603, 0.7324], ["O", 0.3169, 0.9045, 0.8598], ["O", 0.4582, 0.4987, 0.6106], ["Y", 0.1063, 0.9537, 0.6014], ["O", 0.9556, 0.034, 0.8014], ["Y", 0.9307, 0.7808, 0.7575], ["Y", 0.1909, 0.6169, 0.778], ["O", 0.5734, 0.0289, 0.5754], ["O", 0.997, 0.5825, 0.7621], ["O", 0.478, 0.271, 0.9545], ["Y", 0.7957, 0.3677, 0.5322], ["O", 0.0199, 0.5622, 0.4774], ["Y", 0.5549, 0.7459, 0.7415], ["O", 0.9066, 0.9376, 0.6124], ["Y", 0.976, 0.0699, 0.9409], ["O", 0.2366, 0.0896, 0.8165], ["Y", 0.0622, 0.1694, 0.5212], ["Y", 0.4438, 0.7612, 0.8753], ["O", 0.3719, 0.8774, 0.4506], ["Y", 0.7253, 0.7531, 0.9334], ["Y", 0.5247, 0.0418, 0.71], ["Y", 0.2249, 0.1899, 0.6681], ["O", 0.8671, 0.5965, 0.5461], ["O", 0.9551, 0.7616, 0.9491], ["Y", 0.5549, 0.2002, 0.619], ["O", 0.8432, 0.2085, 0.9147], ["Y", 0.9867, 0.6748, 0.8817], ["O", 0.6827, 0.1021, 0.6689], ["Y", 0.631, 0.1752, 0.9028], ["O", 0.8962, 0.7236, 0.6684], ["Y", 0.4653, 0.3897, 0.7242], ["Y", 0.9511, 0.7504, 0.4981], ["Y", 0.871, 0.7468, 0.5962], ["Y", 0.4017, 0.0816, 0.5315], ["Y", 0.0685, 0.5331, 0.5543], ["O", 0.8006, 0.2294, 0.7527], ["O", 0.372, 0.8752, 0.9844], ["O", 0.2972, 0.3779, 0.6843], ["Y", 0.8642, 0.4252, 0.775], ["O", 0.4759, 0.1254, 0.8609], ["O", 0.9187, 0.9484, 0.7202], ["O", 0.0658, 0.7581, 0.5615], ["O", 0.1806, 0.7569, 0.477], ["Y", 0.4139, 0.0061, 0.8039], ["O", 0.8716, 0.3854, 0.9869], ["Y", 0.2298, 0.2712, 0.7888], ["O", 0.4098, 0.5586, 0.8865], ["O", 0.7917, 0.9535, 0.9587], ["O", 0.0116, 0.4844, 0.9008], ["O", 0.4022, 0.8949, 0.7407], ["O", 0.1433, 0.8167, 0.7683], ["O", 0.6367, 0.4784, 0.5526], ["O", 0.9363, 0.8086, 0.8327], ["O", 0.4732, 0.5896, 0.7056], ["O", 0.6129, 0.4082, 0.7785], ["O", 0.5884, 0.3475, 0.671], ["O", 0.4576, 0.1925, 0.76], ["Y", 0.6493, 0.6724, 0.5278], ["O", 0.3422, 0.7724, 0.6405], ["Y", 0.6461, 0.5064, 0.6251], ["O", 0.2943, 0.4685, 0.9589], ["Y", 0.7442, 0.9081, 0.8244], ["O", 0.0591, 0.2318, 0.9659], ["O", 0.4149, 0.1171, 0.658], ["O", 0.5087, 0.5523, 0.4841], ["O", 0.4793, 0.765, 0.5484], ["O", 0.3752, 0.3766, 0.4561], ["Y", 0.9957, 0.5605, 0.6836], ["Y", 0.9297, 0.1891, 0.8443], ["Y", 0.2824, 0.7582, 0.538], ["O", 0.5211, 0.7102, 0.9526], ["O", 0.6719, 0.7056, 0.6051], ["O", 0.004, 0.3528, 0.5389], ["O", 0.1266, 0.6255, 0.9854], ["O", 0.3324, 0.4561, 0.7854], ["O", 0.6315, 0.8427, 0.8807], ["O", 0.7515, 0.6857, 0.4676], ["Y", 0.2413, 0.8442, 0.7011], ["O", 0.1824, 0.6441, 0.7026], ["O", 0.2422, 0.3015, 0.8636], ["Y", 0.7986, 0.9283, 0.6699], ["O", 0.7145, 0.2291, 0.4834], ["Y", 0.4972, 0.4956, 0.8253], ["Y", 0.9653, 0.2791, 0.6085], ["Y", 0.2764, 0.1165, 0.8869], ["O", 0.5413, 0.0219, 0.4819], ["O", 0.6101, 0.0021, 0.7795], ["O", 0.1669, 0.9864, 0.6633], ["O", 0.8629, 0.1651, 0.5498]]}, "structure_after_r2scan_melt": {"lattice_angstrom": [[10.88, 0.0, 0.0], [0.0, 10.88, 0.0], [0.0, 0.0, 31.468]], "sites_fractional": [["Si", 0.9718, 0.9859, 0.4322], ["Si", 0.2688, 0.2703, 0.4393], ["Si", 0.9749, 0.5062, 0.438], ["Si", 0.2697, 0.7784, 0.4388], ["Si", 0.4832, 0.9836, 0.4341], ["Si", 0.7818, 0.2774, 0.4384], ["Si", 0.4641, 0.4946, 0.4379], ["Si", 0.7587, 0.7739, 0.4324], ["Si", 0.1233, 0.3855, 0.3962], ["Si", 0.3703, 0.1291, 0.3925], ["Si", 0.1241, 0.8749, 0.3926], ["Si", 0.3638, 0.6315, 0.3915], ["Si", 0.6226, 0.3847, 0.3976], ["Si", 0.8734, 0.1332, 0.3903], ["Si", 0.619, 0.8778, 0.3893], ["Si", 0.8694, 0.63, 0.3896], ["Si", 0.0063, 0.2568, 0.3485], ["Si", 0.25, 0.0013, 0.3479], ["Si", 0.0015, 0.7512, 0.3465], ["Si", 0.2448, 0.5027, 0.3482], ["Si", 0.5032, 0.2515, 0.3487], ["Si", 0.7481, 0.0021, 0.347], ["Si", 0.4998, 0.7478, 0.3459], ["Si", 0.7474, 0.4987, 0.3481], ["Si", 0.125, 0.125, 0.3025], ["Si", 0.375, 0.375, 0.3025], ["Si", 0.125, 0.625, 0.3025], ["Si", 0.375, 0.875, 0.3025], ["Si", 0.625, 0.125, 0.3025], ["Si", 0.875, 0.375, 0.3025], ["Si", 0.625, 0.625, 0.3025], ["Si", 0.875, 0.875, 0.3025], ["Si", 0.0, 0.0, 0.2593], ["Si", 0.25, 0.25, 0.2593], ["Si", 0.0, 0.5, 0.2593], ["Si", 0.25, 0.75, 0.2593], ["Si", 0.5, 0.0, 0.2593], ["Si", 0.75, 0.25, 0.2593], ["Si", 0.5, 0.5, 0.2593], ["Si", 0.75, 0.75, 0.2593], ["Si", 0.125, 0.375, 0.2161], ["Si", 0.375, 0.125, 0.2161], ["Si", 0.125, 0.875, 0.2161], ["Si", 0.375, 0.625, 0.2161], ["Si", 0.625, 0.375, 0.2161], ["Si", 0.875, 0.125, 0.2161], ["Si", 0.625, 0.875, 0.2161], ["Si", 0.875, 0.625, 0.2161], ["Si", 0.0, 0.25, 0.1729], ["Si", 0.25, 0.0, 0.1729], ["Si", 0.0, 0.75, 0.1729], ["Si", 0.25, 0.5, 0.1729], ["Si", 0.5, 0.25, 0.1729], ["Si", 0.75, 0.0, 0.1729], ["Si", 0.5, 0.75, 0.1729], ["Si", 0.75, 0.5, 0.1729], ["Si", 0.125, 0.125, 0.1296], ["Si", 0.375, 0.375, 0.1296], ["Si", 0.125, 0.625, 0.1296], ["Si", 0.375, 0.875, 0.1296], ["Si", 0.625, 0.125, 0.1296], ["Si", 0.875, 0.375, 0.1296], ["Si", 0.625, 0.625, 0.1296], ["Si", 0.875, 0.875, 0.1296], ["Si", 0.0029, 0.9937, 0.0859], ["Si", 0.2529, 0.2451, 0.0845], ["Si", 0.9979, 0.5016, 0.0852], ["Si", 0.2542, 0.7463, 0.0844], ["Si", 0.4957, 0.0027, 0.0838], ["Si", 0.7491, 0.2478, 0.0862], ["Si", 0.5009, 0.5005, 0.0838], ["Si", 0.7457, 0.7535, 0.0838], ["Si", 0.1228, 0.3731, 0.0437], ["Si", 0.3705, 0.1209, 0.0346], ["Si", 0.1296, 0.8683, 0.0392], ["Si", 0.3775, 0.6227, 0.0366], ["Si", 0.6188, 0.369, 0.04], ["Si", 0.8734, 0.1172, 0.0447], ["Si", 0.6197, 0.8764, 0.0401], ["Si", 0.8765, 0.6301, 0.0379], ["Si", 0.977, 0.2623, 0.0046], ["Si", 0.2631, 0.9741, 0.9917], ["Si", 0.033, 0.7254, 0.9926], ["Si", 0.2324, 0.5057, 0.9966], ["Si", 0.5241, 0.2246, 0.9923], ["Si", 0.7357, 0.0159, 0.999], ["Si", 0.4809, 0.7689, 0.9934], ["Si", 0.7718, 0.4737, 0.9985], ["O", 0.9969, 0.0549, 0.8775], ["O", 0.9886, 0.0268, 0.7349], ["Y", 0.1265, 0.1871, 0.9055], ["O", 0.5874, 0.3015, 0.6648], ["Y", 0.4111, 0.4021, 0.897], ["O", 0.3133, 0.4023, 0.6634], ["O", 0.8038, 0.332, 0.6069], ["Y", 0.1424, 0.396, 0.7033], ["O", 0.09, 0.8799, 0.8215], ["O", 0.2991, 0.0688, 0.5686], ["Y", 0.2444, 0.6233, 0.8085], ["O", 0.878, 0.5149, 0.7551], ["O", 0.8005, 0.9602, 0.8094], ["Y", 0.7988, 0.3535, 0.7211], ["Y", 0.5002, 0.3908, 0.5293], ["Y", 0.8101, 0.3367, 0.9045], ["O", 0.2076, 0.7164, 0.7476], ["O", 0.3244, 0.9552, 0.8754], ["O", 0.2245, 0.6888, 0.5754], ["Y", 0.6206, 0.4826, 0.6232], ["O", 0.0051, 0.0332, 0.48], ["Y", 0.4745, 0.0995, 0.8796], ["O", 0.6319, 0.1218, 0.9852], ["O", 0.3127, 0.2204, 0.8776], ["O", 0.7099, 0.1736, 0.8739], ["O", 0.7594, 0.4751, 0.8607], ["O", 0.1071, 0.9095, 0.6593], ["Y", 0.6738, 0.1555, 0.621], ["O", 0.8539, 0.8914, 0.445], ["O", 0.143, 0.2106, 0.6728], ["O", 0.8815, 0.3882, 0.4557], ["O", 0.023, 0.7711, 0.9435], ["O", 0.1117, 0.5756, 0.6662], ["O", 0.4778, 0.5589, 0.4851], ["Y", 0.486, 0.0391, 0.5435], ["O", 0.0965, 0.9171, 0.568], ["O", 0.8899, 0.7887, 0.7384], ["O", 0.6349, 0.39, 0.7599], ["O", 0.8572, 0.0661, 0.648], ["O", 0.4275, 0.5192, 0.5756], ["Y", 0.5501, 0.8063, 0.6368], ["O", 0.26, 0.4639, 0.8543], ["Y", 0.6066, 0.8805, 0.8025], ["Y", 0.9183, 0.761, 0.813], ["O", 0.5011, 0.2345, 0.5746], ["O", 0.419, 0.5506, 0.7655], ["O", 0.1955, 0.0153, 0.9475], ["Y", 0.9209, 0.542, 0.6361], ["O", 0.0076, 0.5846, 0.4802], ["Y", 0.7457, 0.6565, 0.7302], ["O", 0.7532, 0.5187, 0.6761], ["Y", 0.789, 0.9779, 0.8874], ["O", 0.5917, 0.8938, 0.8744], ["Y", 0.8501, 0.3562, 0.5395], ["Y", 0.1228, 0.5473, 0.9004], ["O", 0.4494, 0.8464, 0.5728], ["Y", 0.7006, 0.6483, 0.9014], ["Y", 0.3025, 0.2878, 0.8034], ["Y", 0.26, 0.903, 0.6102], ["O", 0.3874, 0.2411, 0.7396], ["O", 0.7298, 0.501, 0.9485], ["Y", 0.4021, 0.7401, 0.73], ["O", 0.4899, 0.2597, 0.9436], ["Y", 0.5823, 0.5178, 0.8134], ["O", 0.1804, 0.1274, 0.7937], ["Y", 0.1791, 0.0499, 0.7076], ["O", 0.6764, 0.4556, 0.5448], ["Y", 0.4875, 0.0747, 0.7108], ["Y", 0.9338, 0.9038, 0.6098], ["Y", 0.4743, 0.4074, 0.7133], ["Y", 0.1254, 0.1132, 0.5336], ["Y", 0.3058, 0.5832, 0.6325], ["O", 0.3472, 0.9518, 0.7382], ["O", 0.3731, 0.8692, 0.9779], ["O", 0.6803, 0.1154, 0.7394], ["Y", 0.8011, 0.9765, 0.7124], ["O", 0.4104, 0.7833, 0.8099], ["O", 0.9106, 0.7415, 0.6487], ["O", 0.7076, 0.7211, 0.4768], ["O", 0.2335, 0.734, 0.4873], ["Y", 0.9725, 0.4281, 0.8104], ["O", 0.5028, 0.0672, 0.8108], ["Y", 0.6598, 0.2102, 0.8033], ["O", 0.0059, 0.3649, 0.8819], ["O", 0.7889, 0.9615, 0.9551], ["O", 0.8711, 0.3617, 0.9849], ["O", 0.2304, 0.7113, 0.8826], ["O", 0.1316, 0.2594, 0.5846], ["O", 0.3836, 0.8737, 0.4505], ["O", 0.6974, 0.6896, 0.7987], ["O", 0.3587, 0.7735, 0.6584], ["O", 0.6142, 0.9929, 0.6585], ["O", 0.1511, 0.4088, 0.774], ["O", 0.9209, 0.1513, 0.5548], ["Y", 0.7561, 0.6607, 0.5405], ["O", 0.5126, 0.5896, 0.8755], ["Y", 0.3854, 0.687, 0.5342], ["O", 0.2707, 0.4581, 0.9483], ["Y", 0.119, 0.8825, 0.8953], ["O", 0.035, 0.2126, 0.9617], ["O", 0.2256, 0.2082, 0.483], ["O", 0.6585, 0.6745, 0.5998], ["O", 0.6764, 0.0312, 0.5645], ["O", 0.3795, 0.3713, 0.4543], ["Y", 0.9799, 0.2217, 0.6287], ["Y", 0.2829, 0.9513, 0.8057], ["Y", 0.0609, 0.7173, 0.5325], ["O", 0.5409, 0.7259, 0.9484], ["O", 0.9607, 0.3693, 0.677], ["O", 0.8689, 0.2571, 0.7883], ["O", 0.1221, 0.6004, 0.9804], ["O", 0.4994, 0.5843, 0.669], ["O", 0.837, 0.7779, 0.8764], ["O", 0.9237, 0.5562, 0.5645], ["Y", 0.0603, 0.7529, 0.6993], ["O", 0.6068, 0.8216, 0.727], ["O", 0.0428, 0.6056, 0.8342], ["Y", 0.3071, 0.2269, 0.6195], ["O", 0.876, 0.8245, 0.5462], ["Y", 0.4228, 0.7764, 0.8892], ["Y", 0.8085, 0.023, 0.5134], ["Y", 0.9785, 0.0792, 0.8022], ["O", 0.5486, 0.0289, 0.4778], ["O", 0.505, 0.3318, 0.8369], ["O", 0.3424, 0.064, 0.6579], ["O", 0.7514, 0.2184, 0.486]]}, "structure_after_r2scan": {"lattice_angstrom": [[10.88, 0.0, 0.0], [0.0, 10.88, 0.0], [0.0, 0.0, 31.468]], "sites_fractional": [["Si", 0.98, 0.9842, 0.4323], ["Si", 0.2745, 0.2668, 0.4384], ["Si", 0.98, 0.5022, 0.4382], ["Si", 0.2774, 0.7737, 0.4374], ["Si", 0.4832, 0.9853, 0.4331], ["Si", 0.7888, 0.2718, 0.4416], ["Si", 0.4707, 0.4873, 0.4364], ["Si", 0.7616, 0.779, 0.4342], ["Si", 0.128, 0.3838, 0.3966], ["Si", 0.3738, 0.1283, 0.3912], ["Si", 0.1272, 0.873, 0.3931], ["Si", 0.3716, 0.6275, 0.3909], ["Si", 0.6298, 0.3773, 0.3981], ["Si", 0.8787, 0.1327, 0.3909], ["Si", 0.623, 0.8799, 0.3893], ["Si", 0.8706, 0.6315, 0.3917], ["Si", 0.007, 0.2568, 0.3482], ["Si", 0.2492, 0.0014, 0.3474], ["Si", 0.0018, 0.7495, 0.3474], ["Si", 0.2473, 0.5008, 0.3474], ["Si", 0.5051, 0.2523, 0.3489], ["Si", 0.751, 0.0051, 0.3467], ["Si", 0.5014, 0.7495, 0.3465], ["Si", 0.7482, 0.5006, 0.3485], ["Si", 0.125, 0.125, 0.3025], ["Si", 0.375, 0.375, 0.3025], ["Si", 0.125, 0.625, 0.3025], ["Si", 0.375, 0.875, 0.3025], ["Si", 0.625, 0.125, 0.3025], ["Si", 0.875, 0.375, 0.3025], ["Si", 0.625, 0.625, 0.3025], ["Si", 0.875, 0.875, 0.3025], ["Si", 0.0, 0.0, 0.2593], ["Si", 0.25, 0.25, 0.2593], ["Si", 0.0, 0.5, 0.2593], ["Si", 0.25, 0.75, 0.2593], ["Si", 0.5, 0.0, 0.2593], ["Si", 0.75, 0.25, 0.2593], ["Si", 0.5, 0.5, 0.2593], ["Si", 0.75, 0.75, 0.2593], ["Si", 0.125, 0.375, 0.2161], ["Si", 0.375, 0.125, 0.2161], ["Si", 0.125, 0.875, 0.2161], ["Si", 0.375, 0.625, 0.2161], ["Si", 0.625, 0.375, 0.2161], ["Si", 0.875, 0.125, 0.2161], ["Si", 0.625, 0.875, 0.2161], ["Si", 0.875, 0.625, 0.2161], ["Si", 0.0, 0.25, 0.1729], ["Si", 0.25, 0.0, 0.1729], ["Si", 0.0, 0.75, 0.1729], ["Si", 0.25, 0.5, 0.1729], ["Si", 0.5, 0.25, 0.1729], ["Si", 0.75, 0.0, 0.1729], ["Si", 0.5, 0.75, 0.1729], ["Si", 0.75, 0.5, 0.1729], ["Si", 0.125, 0.125, 0.1296], ["Si", 0.375, 0.375, 0.1296], ["Si", 0.125, 0.625, 0.1296], ["Si", 0.375, 0.875, 0.1296], ["Si", 0.625, 0.125, 0.1296], ["Si", 0.875, 0.375, 0.1296], ["Si", 0.625, 0.625, 0.1296], ["Si", 0.875, 0.875, 0.1296], ["Si", 0.0026, 0.9953, 0.0849], ["Si", 0.2517, 0.2476, 0.0841], ["Si", 0.9994, 0.5026, 0.0845], ["Si", 0.2527, 0.7467, 0.0849], ["Si", 0.497, 0.0019, 0.0851], ["Si", 0.7475, 0.25, 0.0856], ["Si", 0.4989, 0.4996, 0.0831], ["Si", 0.7506, 0.7482, 0.0837], ["Si", 0.122, 0.3709, 0.0416], ["Si", 0.3754, 0.125, 0.0371], ["Si", 0.1307, 0.8706, 0.04], ["Si", 0.3719, 0.6214, 0.0372], ["Si", 0.6226, 0.3726, 0.0383], ["Si", 0.8683, 0.1156, 0.0437], ["Si", 0.6187, 0.8725, 0.0421], ["Si", 0.8793, 0.6291, 0.0366], ["Si", 0.971, 0.2606, 0.0029], ["Si", 0.2658, 0.9804, 0.9939], ["Si", 0.0362, 0.728, 0.9927], ["Si", 0.2286, 0.5034, 0.9944], ["Si", 0.527, 0.222, 0.9924], ["Si", 0.7298, 0.0071, 0.9984], ["Si", 0.4765, 0.7744, 0.9959], ["Si", 0.7715, 0.4776, 0.9964], ["O", 0.0118, 0.0559, 0.877], ["O", 0.0161, 0.9896, 0.7325], ["Y", 0.1336, 0.1905, 0.9063], ["O", 0.6232, 0.2995, 0.6669], ["Y", 0.4223, 0.3961, 0.8961], ["O", 0.3261, 0.398, 0.6623], ["O", 0.8221, 0.3074, 0.5993], ["Y", 0.1513, 0.3974, 0.7011], ["O", 0.0904, 0.8729, 0.8246], ["O", 0.3185, 0.0653, 0.5692], ["Y", 0.2419, 0.5818, 0.7986], ["O", 0.8948, 0.4935, 0.7507], ["O", 0.8183, 0.949, 0.8126], ["Y", 0.805, 0.3409, 0.7142], ["Y", 0.5205, 0.3838, 0.5283], ["Y", 0.8224, 0.3286, 0.9046], ["O", 0.2228, 0.7379, 0.7524], ["O", 0.3323, 0.9432, 0.8712], ["O", 0.2456, 0.6711, 0.5747], ["Y", 0.638, 0.4779, 0.6225], ["O", 0.0175, 0.0327, 0.4794], ["Y", 0.4826, 0.0837, 0.8793], ["O", 0.632, 0.116, 0.984], ["O", 0.32, 0.2136, 0.8739], ["O", 0.7248, 0.1639, 0.8767], ["O", 0.7732, 0.4236, 0.847], ["O", 0.133, 0.9195, 0.6573], ["Y", 0.6943, 0.1484, 0.6195], ["O", 0.8621, 0.8919, 0.4474], ["O", 0.1585, 0.2116, 0.6714], ["O", 0.8862, 0.387, 0.4551], ["O", 0.0238, 0.791, 0.9467], ["O", 0.1331, 0.5877, 0.6699], ["O", 0.4913, 0.5497, 0.4838], ["Y", 0.5023, 0.036, 0.5432], ["O", 0.1286, 0.8959, 0.5654], ["O", 0.8995, 0.7726, 0.7424], ["O", 0.6533, 0.3959, 0.7569], ["O", 0.8741, 0.0689, 0.6511], ["O", 0.4528, 0.5129, 0.5751], ["Y", 0.5752, 0.8048, 0.6339], ["O", 0.2769, 0.4644, 0.8546], ["Y", 0.6232, 0.8697, 0.8042], ["Y", 0.9229, 0.7509, 0.8157], ["O", 0.5199, 0.231, 0.5752], ["O", 0.4266, 0.5428, 0.7621], ["O", 0.2078, 0.0266, 0.9486], ["Y", 0.9438, 0.5612, 0.6386], ["O", 0.0089, 0.5745, 0.4821], ["Y", 0.7595, 0.6407, 0.7316], ["O", 0.7718, 0.52, 0.673], ["Y", 0.81, 0.9747, 0.8879], ["O", 0.6055, 0.8791, 0.8764], ["Y", 0.8703, 0.3697, 0.5371], ["Y", 0.1324, 0.5411, 0.8966], ["O", 0.4665, 0.8417, 0.5719], ["Y", 0.6968, 0.681, 0.9099], ["Y", 0.3193, 0.2685, 0.8022], ["Y", 0.2852, 0.9016, 0.6109], ["O", 0.4044, 0.2323, 0.7384], ["O", 0.7433, 0.5107, 0.9458], ["Y", 0.4228, 0.7381, 0.7291], ["O", 0.4915, 0.2595, 0.9436], ["Y", 0.5972, 0.5103, 0.8144], ["O", 0.2008, 0.1041, 0.7865], ["Y", 0.2058, 0.0561, 0.7089], ["O", 0.6987, 0.4612, 0.541], ["Y", 0.51, 0.0696, 0.7118], ["Y", 0.966, 0.9139, 0.6084], ["Y", 0.4886, 0.4017, 0.7123], ["Y", 0.1444, 0.0976, 0.5337], ["Y", 0.3259, 0.5817, 0.6331], ["O", 0.3725, 0.9423, 0.7382], ["O", 0.3717, 0.8763, 0.9798], ["O", 0.7011, 0.1115, 0.7387], ["Y", 0.8121, 0.9662, 0.7104], ["O", 0.4346, 0.7702, 0.8099], ["O", 0.9233, 0.7604, 0.6529], ["O", 0.7082, 0.7363, 0.4798], ["O", 0.2444, 0.7229, 0.4855], ["Y", 0.9566, 0.4144, 0.81], ["O", 0.5325, 0.0617, 0.8134], ["Y", 0.6826, 0.2114, 0.8058], ["O", 0.0153, 0.3593, 0.8823], ["O", 0.7798, 0.9445, 0.9556], ["O", 0.8661, 0.3617, 0.9853], ["O", 0.2347, 0.7091, 0.8875], ["O", 0.148, 0.2526, 0.5815], ["O", 0.3843, 0.8771, 0.4493], ["O", 0.7158, 0.6758, 0.8009], ["O", 0.3827, 0.771, 0.6573], ["O", 0.635, 0.9841, 0.6599], ["O", 0.1753, 0.4025, 0.7718], ["O", 0.9532, 0.0909, 0.5645], ["Y", 0.7747, 0.6636, 0.5404], ["O", 0.5374, 0.5789, 0.8783], ["Y", 0.4032, 0.6807, 0.5327], ["O", 0.2683, 0.4484, 0.9472], ["Y", 0.1332, 0.884, 0.8973], ["O", 0.0102, 0.208, 0.9574], ["O", 0.23, 0.2051, 0.4819], ["O", 0.6821, 0.6703, 0.6], ["O", 0.689, 0.0177, 0.5656], ["O", 0.3875, 0.3655, 0.4535], ["Y", 0.9979, 0.218, 0.626], ["Y", 0.2818, 0.914, 0.8018], ["Y", 0.0836, 0.7095, 0.5331], ["O", 0.5347, 0.7288, 0.9509], ["O", 0.9727, 0.3734, 0.6708], ["O", 0.8909, 0.2341, 0.7857], ["O", 0.1195, 0.6023, 0.9786], ["O", 0.5147, 0.572, 0.6689], ["O", 0.8504, 0.7714, 0.8795], ["O", 0.9397, 0.5565, 0.5674], ["Y", 0.071, 0.7779, 0.7045], ["O", 0.622, 0.8107, 0.7277], ["O", 0.0503, 0.5904, 0.831], ["Y", 0.3198, 0.224, 0.6189], ["O", 0.8989, 0.8215, 0.5466], ["Y", 0.4267, 0.7613, 0.8834], ["Y", 0.8331, 0.0081, 0.5168], ["Y", 0.9979, 0.0573, 0.7998], ["O", 0.5424, 0.0402, 0.4765], ["O", 0.5133, 0.3267, 0.8344], ["O", 0.366, 0.0639, 0.6576], ["O", 0.7744, 0.2159, 0.4903]]}, "definitions": "The barrier for holes is the channel's valence edge less the insulator's, and that for electrons is the insulator's conduction edge less the channel's. By our own rule, the glass's valence edge passes over one filled level for every 20 anions, which in oxides usually puts it 0.2 to 0.7 eV under the highest, and with nitrogen can put it further. Its conduction edge passes over up to as many empty levels that are spread over fewer than ten atoms.", "notes_on_the_results": {"caveats": ["Half or more of this design's stacks partly crystallised, so its mean barriers aren't those of a wholly amorphous insulator."]}, "run_times": ["r²SCAN and HSE06 on the channel's crystal in our DFT code (8 atoms): 26 s on 16 vCPUs (Intel Xeon).", "melt, quench and vibrations of the glass with PET-MAD, 6 runs (100 atoms): 794 to 1,457 s each on 4 vCPUs (AMD EPYC, Intel Xeon).", "r²SCAN relaxation of the glass in our DFT code, 6 runs (100 atoms): 71 to 793 s each on 16 vCPUs (AMD EPYC, Intel Xeon).", "levels of the glass in our DFT code, once with HSE06 and twice with dielectric-dependent PBE0, 6 runs (100 atoms): 268 to 374 s each on 16 vCPUs (AMD EPYC, Intel Xeon).", "melt and quench of the insulator on the channel with PET-MAD, 10 runs (214 atoms): 526 to 1,783 s each on 16 vCPUs (AMD EPYC, Intel Xeon).", "r²SCAN dynamics of the stack in our DFT code, 390 runs (214 atoms): 381 to 2,705 s each on 16 vCPUs (AMD EPYC, Intel Xeon).", "r²SCAN relaxation of the stack in our DFT code, 20 runs (214 atoms): 92 to 303 s each on 16 vCPUs (AMD EPYC, Intel Xeon)."]}